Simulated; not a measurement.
{"material": "amorphous Y₀.₈Nb₀.₂O₁.₇ on GaN", "family": "amorphous insulators on GaN and silicon carbide", "design": {"channel": "GaN", "host": "Y", "guest": "Nb", "share": 0.2, "nitrogen": 0}, "what": "one cell of amorphous Y₀.₈Nb₀.₂O₁.₇", "formula": "Nb7Y29O61", "method": "Quenched from the melt with the learned potential PET-MAD, which also gave the vibrations, and relaxed with its cell in r²SCAN (our DFT code). The gap with vibrations is from one snapshot, so its difference from the gap at rest is noisy. A gap is at Γ. It passes over one filled level for every 20 anions, and up to as many empty ones that are spread over fewer than ten atoms. The optical permittivity is from r²SCAN in VASP.", "check_against_measurements": {"summary": "Barriers for holes were compared with 18 photoemission values from three groups, mostly of simple oxides on GaN. A change of insulator within one group's values was 0.63 eV off, against 1.03 eV for predicting no change, but among the metal oxides alone it was hardly better than predicting no change. Barriers for electrons failed the same check (1.6 eV off, no better than no change), and oxynitrides, the interface's own dipole and the other properties are unchecked.", "properties": {"barrier for holes": {"bar": "missed, with an error in a change of 0.63 eV, where 0.5 was allowed and predicting no change gives 1.03", "least_change_taken_as_resolved": "0.65 eV"}}, "failed": {"barrier for electrons": "an error in a change of 1.63 eV, against a bar of 0.50 and 1.60 for predicting no change"}}, "known_limit": "Against 12 measured cases on GaN and SiC, ten of this method's conduction edges were within about 0.8 eV, as often high as low. MgO's was about 3 eV too low, and that of an oxide of Al and Ti 1.5 eV too high. So a change in the barrier for electrons between insulators was no better than predicting none.", "caveats": ["By our own rule, a cell is partly crystallised if its cations' strongest Bragg peak is over half a perfect crystal's. Glassy ones have 0.15 to 0.4 of it, and some lie between.", "The hybrid's gaps of these glasses can miss those of real films by about 2 eV either way. Silica's is 9.9 eV against a measured 8.9 (Afanas'ev and Stesmans, 2000), and MgO's barriers on GaN are 2.3 eV for holes and 0.1 for electrons, against a measured 1.2 and 2.8 (Supardan and colleagues, 2019)."], "quench_ps": 13.8, "partly_crystallised": false, "density_g_cm3": 5.007, "optical_permittivity_zz": 3.984, "gap_ev": {"r2scan": 4.064, "hse06": 5.136, "dielectric_dependent_pbe0": 5.915, "dielectric_dependent_pbe0_with_vibrations": 5.686}, "cations": {"Nb": {"anions_around": 5.714, "median_bond_angstrom": 1.963}, "Y": {"anions_around": 6.724, "median_bond_angstrom": 2.297}}, "largest_force_left_ev_angstrom": 0.041, "structure_from_learned_potential": {"lattice_angstrom": [[11.231, 0.0, 0.0], [0.0, 11.231, 0.0], [0.0, 0.0, 11.231]], "sites_fractional": [["O", 0.5022, 0.4656, 0.1292], ["Y", 0.3455, 0.806, 0.2776], ["Nb", 0.1367, 0.5124, 0.3015], ["Nb", 0.6137, 0.8618, 0.2502], ["O", 0.9138, 0.0646, 0.2924], ["O", 0.8333, 0.53, 0.0638], ["O", 0.6874, 0.9823, 0.3453], ["Y", 0.0352, 0.12, 0.7398], ["O", 0.3917, 0.0099, 0.5979], ["Y", 0.8194, 0.3375, 0.9948], ["O", 0.3658, 0.3668, 0.8994], ["Y", 0.5293, 0.094, 0.452], ["Y", 0.4878, 0.843, 0.6518], ["O", 0.3296, 0.9636, 0.9637], ["O", 0.6101, 0.5795, 0.8822], ["O", 0.4973, 0.8613, 0.845], ["O", 0.1771, 0.3852, 0.2086], ["Y", 0.1412, 0.9887, 0.0135], ["O", 0.4592, 0.974, 0.3033], ["O", 0.5067, 0.1458, 0.8598], ["O", 0.3875, 0.6485, 0.9526], ["Nb", 0.9946, 0.5548, 0.9903], ["O", 0.189, 0.4565, 0.4519], ["Y", 0.6058, 0.6094, 0.4997], ["O", 0.7831, 0.2707, 0.5977], ["Y", 0.0245, 0.9068, 0.2862], ["Y", 0.1173, 0.4358, 0.6922], ["O", 0.3099, 0.4733, 0.6607], ["O", 0.8704, 0.1567, 0.0653], ["Y", 0.2954, 0.6241, 0.5343], ["O", 0.6784, 0.2997, 0.1236], ["O", 0.9043, 0.769, 0.3512], ["O", 0.1712, 0.9877, 0.6791], ["O", 0.4818, 0.8137, 0.1299], ["Y", 0.84, 0.4043, 0.4469], ["Y", 0.5592, 0.3796, 0.2943], ["O", 0.9824, 0.911, 0.1014], ["O", 0.341, 0.8165, 0.4839], ["O", 0.7017, 0.7402, 0.1693], ["Y", 0.7653, 0.6598, 0.7925], ["O", 0.9646, 0.3006, 0.7652], ["O", 0.4584, 0.1576, 0.1044], ["O", 0.6743, 0.9744, 0.1012], ["Y", 0.5181, 0.3045, 0.9998], ["Y", 0.8474, 0.9641, 0.9787], ["Y", 0.8319, 0.1144, 0.4612], ["Y", 0.9778, 0.6905, 0.5149], ["O", 0.2165, 0.0672, 0.4156], ["O", 0.8718, 0.4923, 0.8473], ["Y", 0.0798, 0.7958, 0.774], ["O", 0.1757, 0.1612, 0.8799], ["O", 0.6614, 0.0188, 0.5963], ["O", 0.4702, 0.6492, 0.6339], ["O", 0.943, 0.4725, 0.6014], ["O", 0.42, 0.2353, 0.359], ["Y", 0.0093, 0.2265, 0.204], ["Y", 0.5615, 0.6323, 0.0594], ["Y", 0.7308, 0.1288, 0.202], ["O", 0.76, 0.8438, 0.848], ["O", 0.725, 0.5177, 0.6369], ["O", 0.4757, 0.2278, 0.6155], ["O", 0.0072, 0.9681, 0.8595], ["O", 0.9046, 0.7818, 0.6707], ["Nb", 0.784, 0.9214, 0.6913], ["Y", 0.3221, 0.1071, 0.2383], ["Y", 0.4329, 0.5298, 0.7993], ["O", 0.6778, 0.7854, 0.6335], ["O", 0.0027, 0.3644, 0.0501], ["O", 0.7021, 0.3259, 0.8314], ["O", 0.6765, 0.2248, 0.3758], ["O", 0.2017, 0.2523, 0.6465], ["O", 0.9083, 0.0135, 0.6083], ["O", 0.0477, 0.6012, 0.1451], ["O", 0.1761, 0.7975, 0.9445], ["O", 0.9594, 0.6914, 0.9032], ["O", 0.24, 0.6434, 0.3201], ["Y", 0.331, 0.1451, 0.7494], ["Nb", 0.827, 0.3928, 0.7166], ["Nb", 0.3376, 0.7999, 0.8993], ["Y", 0.8491, 0.6274, 0.2331], ["O", 0.4667, 0.4827, 0.4414], ["O", 0.1046, 0.8466, 0.4757], ["O", 0.9433, 0.2688, 0.3819], ["O", 0.9752, 0.5333, 0.3633], ["O", 0.7749, 0.0586, 0.802], ["O", 0.5551, 0.7548, 0.365], ["Y", 0.3424, 0.3328, 0.5163], ["Nb", 0.2326, 0.9495, 0.5267], ["O", 0.7131, 0.5153, 0.3472], ["Y", 0.515, 0.001, 0.9891], ["O", 0.124, 0.6416, 0.6341], ["Y", 0.6374, 0.178, 0.7202], ["Y", 0.1924, 0.3211, 0.9923], ["O", 0.2159, 0.9247, 0.2089], ["O", 0.1687, 0.1577, 0.1261], ["O", 0.2964, 0.7822, 0.7403], ["O", 0.1218, 0.4881, 0.892]]}, "structure_after_r2scan": {"lattice_angstrom": [[11.439, -0.426, 0.135], [-0.426, 11.158, 0.042], [0.135, 0.042, 10.942]], "sites_fractional": [["O", 0.4993, 0.4777, 0.1123], ["Y", 0.3537, 0.8223, 0.2807], ["Nb", 0.126, 0.5323, 0.2888], ["Nb", 0.6262, 0.8631, 0.254], ["O", 0.9979, 0.0358, 0.3789], ["O", 0.8414, 0.5359, 0.0315], ["O", 0.7315, 0.9783, 0.3261], ["Y", 0.0438, 0.1213, 0.7443], ["O", 0.4177, 0.0195, 0.6258], ["Y", 0.8428, 0.3248, 0.9822], ["O", 0.3655, 0.3563, 0.8882], ["Y", 0.4872, 0.1297, 0.4568], ["Y", 0.5074, 0.8463, 0.6225], ["O", 0.342, 0.9703, 0.9641], ["O", 0.5946, 0.5497, 0.8761], ["O", 0.4954, 0.8703, 0.826], ["O", 0.2113, 0.4478, 0.185], ["Y", 0.149, 0.993, 0.0095], ["O", 0.4906, 0.9875, 0.2992], ["O", 0.5043, 0.1631, 0.8557], ["O", 0.3817, 0.6691, 0.9401], ["Nb", 0.0121, 0.5629, 0.9843], ["O", 0.1787, 0.4756, 0.44], ["Y", 0.6043, 0.6034, 0.5078], ["O", 0.7741, 0.2445, 0.5849], ["Y", 0.0581, 0.8702, 0.3156], ["Y", 0.101, 0.4349, 0.7019], ["O", 0.2852, 0.4874, 0.6566], ["O", 0.8564, 0.1466, 0.0699], ["Y", 0.2664, 0.6488, 0.5437], ["O", 0.6913, 0.3253, 0.1062], ["O", 0.9201, 0.7302, 0.3669], ["O", 0.1908, 0.0052, 0.7053], ["O", 0.489, 0.8032, 0.1437], ["Y", 0.8108, 0.3649, 0.4128], ["Y", 0.5391, 0.3958, 0.2837], ["O", 0.9916, 0.955, 0.1382], ["O", 0.3592, 0.8282, 0.4837], ["O", 0.7081, 0.7408, 0.1676], ["Y", 0.7791, 0.6315, 0.8178], ["O", 0.942, 0.2753, 0.7749], ["O", 0.4978, 0.1693, 0.1055], ["O", 0.6677, 0.9749, 0.101], ["Y", 0.5438, 0.3331, 0.974], ["Y", 0.8438, 0.9555, 0.0049], ["Y", 0.8329, 0.0675, 0.4694], ["Y", 0.9329, 0.633, 0.5388], ["O", 0.2824, 0.0607, 0.4302], ["O", 0.9082, 0.4849, 0.8129], ["Y", 0.0703, 0.8098, 0.7544], ["O", 0.1698, 0.1695, 0.8943], ["O", 0.6678, 0.9931, 0.5983], ["O", 0.4617, 0.6506, 0.6317], ["O", 0.9447, 0.4244, 0.5674], ["O", 0.3943, 0.2584, 0.345], ["Y", 0.9965, 0.1446, 0.2111], ["Y", 0.555, 0.6482, 0.0442], ["Y", 0.6895, 0.1521, 0.2002], ["O", 0.7602, 0.8143, 0.8799], ["O", 0.7538, 0.5211, 0.6273], ["O", 0.4552, 0.2567, 0.6105], ["O", 0.9971, 0.9686, 0.874], ["O", 0.8912, 0.7641, 0.6809], ["Nb", 0.7722, 0.8981, 0.719], ["Y", 0.3377, 0.1147, 0.2184], ["Y", 0.4113, 0.5348, 0.7954], ["O", 0.6778, 0.7658, 0.653], ["O", 0.0117, 0.3798, 0.0466], ["O", 0.7057, 0.32, 0.8202], ["O", 0.6332, 0.246, 0.3716], ["O", 0.1841, 0.2597, 0.6496], ["O", 0.8992, 0.0012, 0.6452], ["O", 0.0441, 0.6281, 0.1409], ["O", 0.1741, 0.8125, 0.9282], ["O", 0.9708, 0.6941, 0.8963], ["O", 0.201, 0.6881, 0.3303], ["Y", 0.3315, 0.1789, 0.7665], ["Nb", 0.8298, 0.374, 0.6979], ["Nb", 0.3335, 0.8148, 0.8775], ["Y", 0.8425, 0.6138, 0.2233], ["O", 0.4598, 0.4923, 0.4335], ["O", 0.1268, 0.8492, 0.5194], ["O", 0.8571, 0.2116, 0.3213], ["O", 0.9603, 0.4864, 0.3248], ["O", 0.721, 0.0304, 0.8336], ["O", 0.5779, 0.7689, 0.3939], ["Y", 0.319, 0.3538, 0.5083], ["Nb", 0.2607, 0.9513, 0.5565], ["O", 0.7077, 0.5129, 0.3483], ["Y", 0.5336, 0.009, 0.97], ["O", 0.0918, 0.6304, 0.6399], ["Y", 0.6311, 0.1547, 0.7131], ["Y", 0.1961, 0.3373, 0.0091], ["O", 0.2299, 0.9326, 0.2072], ["O", 0.1799, 0.1748, 0.1388], ["O", 0.286, 0.7929, 0.7127], ["O", 0.1445, 0.5044, 0.8921]]}, "run_times": ["r²SCAN and HSE06 on the channel's crystal in our DFT code (4 atoms): 11 s on 16 vCPUs (Intel Xeon).", "melt, quench and vibrations of the glass with PET-MAD, 6 runs (97 atoms): 916 to 1,839 s each on 4 vCPUs (AMD EPYC, Intel Xeon).", "r²SCAN relaxation of the glass in our DFT code, 6 runs (97 atoms): 87 to 740 s each on 16 vCPUs (AMD EPYC, Intel Xeon).", "levels of the glass in our DFT code, once with HSE06 and twice with dielectric-dependent PBE0, 6 runs (97 atoms): 154 to 542 s each on 16 vCPUs (AMD EPYC, Intel Xeon).", "melt and quench of the insulator on the channel with PET-MAD, 10 runs (285 atoms): 639 to 1,618 s each on 16 vCPUs (AMD EPYC, Intel Xeon).", "r²SCAN relaxation of the stack in our DFT code, 10 runs (375 atoms): 324 to 1,164 s each on 16 vCPUs (AMD EPYC, Intel Xeon)."]}